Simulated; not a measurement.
{"formula": "CaTiO3", "space_group": "Pm-3m", "property": "the formation energy and the cohesive energy", "method": {"name": "the RPA on formation and cohesion, starting from the crystal as relaxed in r²SCAN", "program": "VASP 6.6.1", "as_run": ["VASP calculated the energy by the RPA, with exact exchange, on r²SCAN's orbitals, for the structure that r²SCAN relaxed, and moved no atom."], "by_quantity": ["formation energy: RPA; from hcp Ti", "cohesive energy: RPA"], "in_general": "Exact exchange plus correlation in the random-phase approximation (RPA), on r²SCAN's orbitals, for the relaxed crystal, its elements and most free atoms, without vibrations. It takes metals and magnets. In our tests it missed 41 measured formation enthalpies by 0.05 eV per atom on average, and r²SCAN by 0.07. Twelve light insulators' cohesive energies were 0.1 to 0.4 eV per atom below the measurements in Goldzak et al. (2022). VASP gives the exchange and correlation energies. In a second check, our DFT code repeats them for the crystal and most elements, but no free atom. Our own scripts combine and extrapolate runs with several cutoffs, k-meshes, boxes and frozen cores.", "caveats": ["In our tests the RPA bound most nonmagnetic oxides and fluorides too weakly, usually by under 0.1 eV per atom, and at worst by about 0.2.", "The error is judged from the changes with the k-mesh and from tests against a second program. The cohesive energy's error also has an allowance for the free atoms, which is largest, and partly a guess, for an open d shell. Both errors leave out the RPA's own error.", "The RPA's orbitals, r²SCAN's and not PBEsol's, were chosen here partly because they matched measured energies and volumes slightly better, in tests that may have included this crystal."]}, "notes": ["VASP calculated the energy by the RPA, with exact exchange, on r²SCAN's orbitals, for the structure that r²SCAN relaxed, and moved no atom.", "The error is judged from the changes with the k-mesh and from tests against a second program. The cohesive energy's error also has an allowance for the free atoms, which is largest, and partly a guess, for an open d shell. Both errors leave out the RPA's own error. Between two forms of one formula the elements cancel, which usually leaves an error of 0.01 to 0.025 eV per atom. The calculations went as far as 64 k-points for CaTiO₃, with reduced cutoffs on the finest mesh."], "values": {"formation_energy_by_the_RPA_in_eV_per_atom": "-3.31 (from hcp Ti)", "cohesive_energy_by_the_RPA_in_eV_per_atom": 6.02}, "structure": {"cell": {"a": 3.852}, "sites": [["Ca", "1a", 0, 0, 0], ["Ti", "1b", 0.5, 0.5, 0.5], ["O", "3c", 0, 0.5, 0.5]], "relaxed_in": "r²SCAN", "starting_structure": "a calculated one from the Materials Project"}, "notes_on_the_results": {"notes": ["Formation energy by the RPA: −3.31 ± 0.03 eV per atom, from fcc Ca (space group Fm-3m), hcp Ti (space group P6_3/mmc) and O₂ molecules, whose energies were found beforehand. Solid Ca and Ti are as r²SCAN+rVV10 relaxed them.", "r²SCAN itself gives a formation energy of −3.381 eV per atom, from ω-Ti (space group P6/mmm, lower in r²SCAN than its usual form). In our tests the RPA bound most nonmagnetic oxides and fluorides too weakly, usually by under 0.1 eV per atom, and at worst by about 0.2.", "Cohesive energy by the RPA: 6.02 ± 0.13 eV per atom, from free atoms, without zero-point motion. For comparison, it gives 1.56 for fcc Ca, 4.6 ± 0.6 for hcp Ti and 2.46 for O₂ molecules, in eV per atom.", "r²SCAN itself gives a cohesive energy of 6.44 eV per atom. On the same structure as the RPA, exact exchange alone gives 3.4 eV per atom."], "on_the_method": {"caveats": ["At room temperature the crystal is orthorhombic, so a measurement may be of that form and not of this one."], "uncertainty_of_the_calculation": {"formation energy": "0.03 eV per atom", "cohesive energy": "0.13 eV per atom"}}}, "run_times": {"this_calculation": ["Choice of k-meshes: 1 s on 4 vCPUs (AMD EPYC).", "VASP, r²SCAN ground state, 3 runs (5 atoms): from 19 s (4×4×4 k-mesh) to 30 s (432 k-points) on 16 vCPUs, summing to 69 s.", "VASP, RPA@r²SCAN total energy with its ground state (5 atoms, 3×3×3 k-mesh, 540 eV cutoff, all bands, 360 eV response cutoff): 7.5 min on 16 vCPUs (Intel Xeon).", "VASP, RPA@r²SCAN total energy at reduced cutoffs with its ground state, 2 runs (5 atoms, 400 eV cutoff, bands to 220 eV, 150 eV response cutoff): 47 s (3×3×3 k-mesh) and 2.6 min (4×4×4 k-mesh) on 16 vCPUs (AMD EPYC).", "Together these used 3.2 vCPU-hours."]}}